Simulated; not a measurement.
{"formula": "YCo2Si", "space_group": "Cmcm", "property": "surface energy and work function", "of": {"face": "(0 1 0)", "terminations": ["half a plane of Y, with Co at 1.12 Å beneath it as cut", "half a plane of Y, with Si at 1.26 Å beneath it as cut"]}, "method": {"name": "r²SCAN on a slab", "program": "dft", "known_error": "In our r²SCAN tests on four faces of Fe and Ni, work functions were 0.25 to 1.0 eV too low, and Fe's mean surface energy matched measurement; other magnets' are untested."}, "notes": ["The slab was started in the crystal's magnetic order, and no other was tried at the face.", "The surface stress is rough: in our test on one face of a metal, it went from 0.8 to 1.9 N/m with the mesh and the thickness.", "The moments are sizes, for each element's outermost atoms, however deep those lie. Each is within a sphere whose radius is about 0.4 of its atom's shortest bond, so a change in that bond at the face changes the value by that alone.", "The cut leaves half of one plane on each side, and a face that ends in a whole plane can have very different values.", "The cut breaks 33.5 Y–Co (2.95 to 3.14 Å), 13.4 Y–Si (3.00 to 3.01 Å) and 6.7 Co–Si (2.38 Å) bonds per nm², for the two new faces together.", "The slab's two sides differ, so its energy and stress are their means, and any pair of numbers is in the order of the terminations.", "The slab is bare and stoichiometric. A learned potential (PET-OMat) chose its cut and starting positions, from which r²SCAN relaxed it, with its middle held. A reconstruction may have been missed, and no other thickness was tried.", "The remaining notes are on the crystal's structure and ground state.", "r²SCAN puts the magnetic metals Cr, Fe and Co too low in energy beside many of their compounds, so one that has been made can seem unstable, most of all where that element is among its competing phases.", "r²SCAN can give a metal moments that are too large, or that the real one lacks, and can choose the wrong order."], "caution": "The crystal's structure or ground state is in some doubt; see the notes after the results.", "structure": {"cell": {"a": 3.9, "b": 16.556, "c": 3.823}, "sites": [["Y", "4c", 0, 0.1019, 0.25], ["Co", "4c", 0, 0.4657, 0.25], ["Co", "4c", 0, 0.7505, 0.25], ["Si", "4c", 0, 0.3222, 0.25]], "relaxed_in": "r²SCAN", "starting_structure": "a calculated one from the Alexandria database", "slab": {"atoms": 64, "thickness_A": 16.6, "surface_cell": {"a": 3.82, "b": 15.6, "gamma": 90.0}}}, "values": {"mean_surface_energy_J_per_m2": 1.92, "work_function_eV": [3.21, 3.11], "mean_tensile_surface_stress_averaged_over_directions_N_per_m": 0.9, "outer_atoms_move_out_from_slab_middle_A": [{"Y": -0.3}, {"Y": -0.33}], "moment_within_spheres_of_topmost_atoms_μB": [{"Co": {"least": 1.51, "greatest": 1.91}}, {"Co": 0.07}], "their_moment_within_spheres_in_the_crystal_μB": [{"Co": 1.39}, {"Co": 0.13}]}, "ground_state": {"method": "r²SCAN", "program": "dft", "energy_above_hull_meV_per_atom": 21, "magnetic_order": "antiferromagnetic"}, "notes_on_the_results": {"notes": ["Another cut of this face gives 1.88 J/m², as the mean of its two sides.", "The remaining notes are on the crystal's structure and ground state.", "Learned potentials relaxed some other structures of this formula and put them higher, and DFT didn't calculate them, so one may still be lower."]}, "run_times": {"this_property": ["The learned potential PET-OMat, first guess at the structure, which DFT may not use (16 atoms): 10 s on 4 vCPUs (Intel Xeon).", "The learned potential PET-OMat, screening and relaxations of candidate slabs, 4 runs (at most 96 atoms): from 41 s (1 face) to 3.4 min (13 faces) on 16 vCPUs (AMD EPYC), summing to 5.8 min.", "r²SCAN relaxation in a fixed cell, 4 runs (spin-polarised, cell with vacuum): from 2.0 min (32 atoms, 50 k-points, 4 steps) to 36 min (64 atoms, 30 k-points, 7 steps) on 16 vCPUs (Intel Xeon), summing to 60 min.", "r²SCAN single point, 8 runs (spin-polarised): from 55 s (16 atoms, 840 k-points) to 17 min (96 atoms, 30 k-points, cell with vacuum) on 16 vCPUs, summing to 61 min.", "Together these used 34 vCPU-hours.", "These runs were for 4 cuts of its faces together."]}}